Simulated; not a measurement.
{"formula": "Ca3B2N4", "space_group": "C2/m", "property": "refractive index and optical absorption", "method": {"name": "r²SCAN by independent particles, moved to HSE06's gap, without excitons, local fields, phonons or spin–orbit coupling", "program": "dft", "known_error": "In our tests on 54 crystals with direct gaps over 1.2 eV, it missed the refractive index measured below the gap by 3% on average, while Abbe numbers were about a quarter too high, and absorption near the edge was often only half the measured."}, "notes": ["Local fields, which are strong in a molecule or a molecular ion, would lower the index most along its bonds, and can halve the birefringence.", "The onsets share the error of HSE06's gap. In our tests on 150 semiconductors to which it gave 1 to 4 eV, HSE06 missed the measured gap by 0.3 eV on average, and was up to about 1 eV too narrow in ionic ones.", "Coordinates of k are in the reciprocal axes of the conventional cell.", "The remaining notes are on the crystal's structure and ground state.", "The gap in r²SCAN is typically 20 to 30% too narrow, by our tests."], "caution": "The crystal's structure or ground state is in some doubt; see the notes after the results.", "structure": {"cell": {"a": 11.2, "b": 3.624, "c": 8.058, "beta": 130.3}, "sites": [["Ca", "2a", 0, 0, 0], ["Ca", "4i", 0.3951, 0, 0.5615], ["B", "4i", 0.1906, 0, 0.7713], ["N", "4i", 0.0674, 0, 0.761], ["N", "4i", 0.2961, 0, 0.74]], "relaxed_in": "r²SCAN", "starting_structure": "a calculated one from the Alexandria database"}, "values": {"refractive_index_at_long_wavelengths": 2.01, "electronic_permittivity": 4.04, "refractive_index_at_589_nm": 2.07, "refractive_index_at_589_nm_by_polarisation": {"nearly perpendicular to the ab plane": 1.93, "along b": 1.94, "at 9° from a": 2.31}, "birefringence_at_long_wavelengths": 0.336, "birefringence_at_589_nm": 0.378, "abbe_number": 24, "onset_of_direct_absorption_at_1_per_μm_eV": 4.39, "onset_above_band_gap_eV": 0.48, "onset_of_direct_absorption_at_10_per_μm_eV": 4.81, "direct_absorption_at_589_nm_per_μm": 0, "efficiency_of_an_ideal_solar_cell_0.5_μm_thick_by_direct_absorption_percent": 0.0}, "ground_state": {"method": "r²SCAN", "program": "dft", "energy_above_hull_meV_per_atom": 90, "magnetic_order": "none"}, "notes_on_the_results": {"notes": ["Every transition is moved up by 0.85 eV, which makes the least direct gap 4.39 eV, as in HSE06. The band gap in HSE06 is 3.91 eV, and without phonons nothing is absorbed between the two.", "The transition across r²SCAN's least direct gap, at the zone-boundary point k = (0.5, 0.5, 0), is weak: its Kane energy 2|p|²/m is 0.97 eV, as a mean over polarisations. The first transition at that point whose mean Kane energy is 1 eV or more lies 0.50 eV higher.", "Some polarisation reaches 1 per μm at 4.39 eV, and at 4.78 eV all of them do, a spread of 0.39 eV. The first polarisation lies at 7° from c and the last nearly perpendicular to the bc plane, 87° apart.", "Up to 11 eV, the mean ε₂, smoothed by 0.1 eV, has peaks of 5.1 at 5.9 eV and 5.9 at 8.8 eV.", "The remaining notes are on the crystal's structure and ground state.", "The crystal lies 90 meV per atom above another structure of this formula, one from the Materials Project in space group Cmce."]}, "run_times": {"this_property": ["HSE06 single point with band energies (9 atoms, 45 k-points, bands at 6 k-points): 9 s on 16 vCPUs (AMD EPYC).", "r²SCAN single point with independent-particle optics (9 atoms, 144 k-points, 71 bands, k·p interpolation between the k-points): 26 s on 4 vCPUs (AMD EPYC).", "r²SCAN single point with independent-particle optics (9 atoms, 144 k-points, 1 k-point for the optics, 32 empty bands): 10 s on 4 vCPUs (AMD EPYC).", "Together these used 4.8 vCPU-minutes."]}}